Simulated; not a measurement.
{"property": "XPS core-level shifts at a defect", "host": "wurtzite ZnO", "formula": "ZnO", "space_group": "P6_3mc", "defect": "Cu on a site of Zn next to an interstitial Li", "symbol": "Cu_Zn–Li_i(0)", "charge": 0, "series": ["Core-level shifts of Li in wurtzite ZnO", "Core-level shifts of the host's atoms around a guest on a site of Zn next to an interstitial Li in wurtzite ZnO"], "method": "Every value is calculated by DFT, and not measured, in the plane-wave PAW program VASP 6.6.1. The cell has 140 sites, on a lattice from r²SCAN in our DFT code, with one mean-value k-point, a cutoff of 410 eV, a finer grid for the density than usual and the PAW files Cu, Li_GW, O and Zn. The start is the lowest state of this charge in an earlier search of many sites, shapes and spins, in r²SCAN and HSE06. Its relaxation is in the meta-GGA r²SCAN, as a closed shell. That state's bonds, charges and core levels are used to choose at most three atoms, within 5.5 Å of the defect. On that structure, r²SCAN, the screened hybrid HSE06 and the GGA PBEsol give each one's binding energy as the difference of two total energies (ΔSCF), without and with a whole core hole. Its electron leaves the cell, the valence electrons relax, and the atoms and the other core electrons are held. The hole has no spin, and there is no spin–orbit coupling. Such an energy holds a constant of the PAW file, so only its shift is given, from a reference in the same supercell. Our own code aligns each cell with the perfect one by its far atoms' core levels, and takes out the potential of a charged defect's images, as Kumagai and Oba's point charges (Phys. Rev. B 89, 195205) in the crystal's calculated static permittivity. Bader charges are from critic2, with the smooth valence density summed in the whole density's basins, so they can differ from all-electron ones. The warm-ups start from neutral atoms' density, which in a charged cell draws a harmless warning from VASP's mixer (BRMIX).", "definitions": "A positive shift is to a higher binding energy. It's that between two peaks of one sample, with one Fermi level, in the limit of few defects. A defect that moves the Fermi level also moves all the peaks together, which isn't counted. A charged defect's own potential is counted, with no screening by free carriers or by a nearby defect of the other sign. The initial-state part is from the Kohn–Sham core level in the ground state, and the screening part is the rest, which is negative where the electrons screen the hole better than at the reference. The final state is the one that an SCF with a closed shell reached, and there are no satellites, widths or intensities. Few atoms lie beside a dilute defect, so a shift doesn't show that its peak could be seen. A small v is a vacancy.", "lab_check": "This method missed its lab check, whose mark was a mean miss of 25%. On 36 shifts of a host's atom with one or two known bonds changed, r²SCAN's mean miss was 0.63 eV, or 56% of the measured shifts' mean size (59% in HSE06 and 52% in PBEsol). Of the 34 that were measured at 0.3 eV or more, it gave 33 the right sign and 1 almost no shift, but it gave the smaller shift of Si–H in silicon the wrong sign. All are lines of O, C, Si, Ge or As, so no metal's line was checked, and none was measured at a lone defect in a bulk crystal. They are of the same bond at a surface, at an interface or in a film, where its strain, screening and charge differ. Our shift was too large in 13 of the 14 where our defect was charged (mostly O–H), and too small in 15 of the 22 where it was neutral. On 6 shifts between two forms of a guest, mostly in heavily doped or implanted samples, r²SCAN's mean miss was 2.55 eV (89%), with every sign right. Most of that miss is from two shifts in SiO₂ between forms of opposite charge, which it made about 2.5 times too large.", "known_error": "In our tests in r²SCAN, a cell about twice as large moved 35 shifts at 16 charged defects by a mean 0.02 eV (1.5% of their mean size) and at most 0.08, and 12 shifts at 6 neutral ones by a mean 0.04 eV (6%) and at most 0.15, at a deep defect in silicon. A cutoff of 600 eV with harder PAW files for the light elements moved 20 shifts by a mean 0.01 eV (0.7%). Like atoms' core levels in the perfect cells differ by up to 0.04 eV, and mostly by under 0.01, so a shift of under 0.1 eV means little. Searching 61 defects again, with three times the random moves, found a lower state at 7 of their 183 stable charges (4%).", "notes": ["Cu's own line isn't given, as no lone form of Cu was calculated as its reference."], "lines": [{"line": "Li 1s", "atom": "Li2", "which": "the defect's own Li", "neighbours_in_r²SCAN": "4 O at 1.86 to 2.17 Å, 1 Cu at 2.20 Å and 3 Zn at 2.44 to 2.61 Å", "Bader_charge_in_r²SCAN_e": 0.83, "against": "the line of Li_Zn(-1) in the same crystal", "shift_eV": {"r²SCAN": 0.94, "HSE06": 0.96, "PBEsol": 0.82}, "agreement_between_methods": "The three methods agree on the sign. They span 0.14 eV, or 15% of their mean size.", "parts_in_r²SCAN_eV": {"initial_state": 1.37, "screening": -0.43}, "alignment_and_images_included_in_r²SCAN_eV": 0.46, "reference_sites_in_r²SCAN": [{"neighbours": "4 O at 1.97 to 1.98 Å", "Bader_charge_e": 0.86}]}, {"line": "O 1s", "atom": "O4", "which": "the O whose bonds the defect changes most, or one of several such, which is on or near a site of its own, 1.8 Å from the nearest part of the defect", "neighbours_in_r²SCAN": "1 Cu at 1.85 Å, 3 Zn at 1.99 to 2.02 Å and 1 Li at 2.17 Å", "Bader_charge_in_r²SCAN_e": -1.25, "against": "the line of O in the perfect crystal", "shift_eV": {"r²SCAN": 0.3, "HSE06": 0.3, "PBEsol": 0.3}, "agreement_between_methods": "The three methods agree on the sign. They span 0.00 eV, or 0% of their mean size.", "parts_in_r²SCAN_eV": {"initial_state": 0.33, "screening": -0.03}, "alignment_and_images_included_in_r²SCAN_eV": 0.04, "reference_sites_in_r²SCAN": [{"neighbours": "4 Zn at 1.97 to 1.98 Å", "Bader_charge_e": -1.27}]}, {"line": "Zn 2p", "atom": "Zn8", "which": "the Zn whose bonds the defect changes most, or one of several such, which is on or near a site of its own, 2.4 Å from the nearest part of the defect", "neighbours_in_r²SCAN": "4 O at 1.93 to 2.06 Å and 1 Cu at 2.42 Å", "Bader_charge_in_r²SCAN_e": 1.23, "against": "the line of Zn in the perfect crystal", "shift_eV": {"r²SCAN": 0.18, "HSE06": 0.18, "PBEsol": 0.16}, "agreement_between_methods": "The three methods agree on the sign. They span 0.02 eV, or 12% of their mean size.", "parts_in_r²SCAN_eV": {"initial_state": 0.35, "screening": -0.17}, "alignment_and_images_included_in_r²SCAN_eV": 0.04, "reference_sites_in_r²SCAN": [{"neighbours": "4 O at 1.97 to 1.98 Å", "Bader_charge_e": 1.27}]}], "structure_in_r²SCAN": {"shape": "One Cu lies between the sites, with 2 O at 1.81 to 1.85 Å, 1 Li at 2.20 Å and 3 Zn at 2.42 to 2.73 Å. One Li lies between the sites, with 4 O at 1.86 to 2.17 Å, 1 Cu at 2.20 Å and 3 Zn at 2.44 to 2.61 Å. A 4-fold site of Zn is empty, 1.05 Å from the Cu and 1.24 Å from the Li. Those two atoms are 2.20 Å apart.", "largest_force_eV_per_Å": 0.02, "triplet_above_the_closed_shell_at_this_structure_and_k_point_eV": 1.93, "nearest_and_most_shifted_atoms": {"columns": "atom, x, y and z (Å from the defect's middle), Bader charge (e), and initial-state shift (eV; Li 1s, O 1s and Zn 2p) from its own site in the perfect crystal, or for one of the defect's own atoms from its reference", "rows": ["Cu1 -0.001 0.574 0.905 +0.56 –", "Li2 0.001 -0.412 -1.061 +0.83 +1.37", "O3 0.001 -0.157 2.560 -1.22 +0.07", "O4 0.000 1.696 -0.565 -1.25 +0.33", "O5 -1.650 -1.130 -0.607 -1.31 -0.56", "O6 1.652 -1.131 -0.607 -1.31 -0.56", "O7 0.001 -0.216 -3.018 -1.32 +0.15", "Zn8 0.001 1.866 2.955 +1.23 +0.35", "Zn9 -1.751 -1.172 -2.577 +1.25 +0.15", "Zn10 1.753 -1.172 -2.577 +1.25 +0.15", "Zn11 0.001 1.727 -2.554 +1.27 +0.24", "Zn12 -1.622 2.645 0.169 +1.26 +0.20", "Zn13 1.623 2.644 0.169 +1.26 +0.20", "O14 -1.620 2.684 2.164 -1.27 +0.07", "O15 1.622 2.685 2.164 -1.27 +0.07", "Zn16 -1.668 -1.138 2.810 +1.27 -0.03"]}, "references": {"Li_Zn(-1)": "One Li lies on a 4-fold site of Zn, with 4 O at 1.97 to 1.98 Å."}, "primitive_cell_Å": ["3.2354 0.0000 0.0000", "-1.6177 2.8020 0.0000", "0.0000 0.0000 5.2115"], "supercell_matrix": [[2, 4, -1], [1, -3, -1], [-4, -3, -1]], "nearest_image_Å": 12.4}, "run_times": ["r²SCAN relaxation in VASP, with core levels and a triplet's single point, 2 runs (140 to 141 atoms): 739 to 1,574 s each on 16 vCPUs (AMD EPYC).", "r²SCAN relaxation of the perfect cell in VASP, with core levels (140 atoms): 606 s on 16 vCPUs (AMD EPYC).", "r²SCAN single point in VASP, and its Bader charges in critic2, 3 runs (140 to 141 atoms): 512 to 576 s each on 16 vCPUs (AMD EPYC).", "r²SCAN single points without a core hole and with each, in VASP, from a semilocal warm-up, 4 runs (140 to 141 atoms): 457 to 1,203 s each on 16 vCPUs (AMD EPYC, Intel Xeon).", "HSE06 single point without a core hole, in VASP, from a semilocal warm-up, 3 runs (140 to 141 atoms): 999 to 1,570 s each on 16 vCPUs (AMD EPYC, Intel Xeon).", "HSE06 single point with a core hole, in VASP, from a semilocal warm-up, 6 runs (140 to 141 atoms): 1,057 to 1,996 s each on 16 vCPUs (AMD EPYC, Intel Xeon).", "PBEsol single points without a core hole and with each, in VASP, from a semilocal warm-up, 4 runs (140 to 141 atoms): 369 to 1,197 s each on 16 vCPUs (AMD EPYC).", "PBEsol single point without a core hole, in VASP, from a semilocal warm-up (140 atoms): 241 s on 16 vCPUs (AMD EPYC)."]}